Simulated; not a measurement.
{"formula": "Mg14MnSn", "space_group": "Amm2", "property": "electric field gradients and quadrupole couplings", "method": {"name": "r²SCAN", "program": "dft", "known_error": "In our tests on 74 crystals, none a known magnet or with a U, 83 quadrupole couplings lay typically 10% from the measured ones, but small ones can be far off, and in four salts with nearly degenerate d orbitals Fe's Mössbauer splittings were mostly 1.6 to 3 times too large."}, "notes": ["The gradients are for atoms at rest. Vzz is the tensor's principal value of largest size. A coupling is the size of eQVzz/h, for the isotope's tabulated quadrupole moment Q (Stone, IAEA, INDC(NDS)-0833, 2021). A site's number counts its element's sites in the structure's order.", "Spin–orbit coupling is left out, which can move the gradients at and beside Sn. In our tests it moved some heavy elements' by next to nothing, and Bi's in Bi₂Se₃ by over half.", "The gradients are those of the magnetic state, whose order, uneven filling of the orbitals or slight distortion can give a site a gradient or an asymmetry that the structure's symmetry forbids. Where it makes a site's atoms differ, the largest is given. An NQR line leaves out the hyperfine field of that order, which would split it.", "The remaining notes are on the crystal's structure and ground state.", "r²SCAN can give a metal moments that are too large, or that the real one lacks, and can choose the wrong order."], "caution": "Some of these results are doubtful; see the notes after them.", "structure": {"cell": {"a": 10.233, "b": 6.275, "c": 10.949}, "sites": [["Mg", "2a", 0, 0, 0], ["Mg", "2a", 0, 0, 0.4997], ["Mg", "4c", 0.249, 0, 0.6669], ["Mg", "4c", 0.2535, 0, 0.1637], ["Mg", "4d", 0, 0.2494, 0.2511], ["Mg", "4e", 0.5, 0.2509, 0.7488], ["Mg", "8f", 0.2555, 0.2454, 0.9168], ["Mn", "2b", 0.5, 0, 0.0021], ["Sn", "2b", 0.5, 0, 0.5015]], "relaxed_in": "r²SCAN", "starting_structure": "a calculated one from the Alexandria database"}, "values": {"sites": {"Mg1": {"Vzz_1e21_V_per_m2": null}, "Mg2": {"Vzz_1e21_V_per_m2": null}, "Mg3": {"Vzz_1e21_V_per_m2": 0.3, "asymmetry": 0.43, "isotope": "25Mg", "quadrupole_coupling_size_MHz": 1.43, "highest_NQR_line_MHz": 0.416}, "Mg4": {"Vzz_1e21_V_per_m2": -0.18, "asymmetry": 0.19, "isotope": "25Mg", "quadrupole_coupling_size_MHz": 0.844, "highest_NQR_line_MHz": 0.251}, "Mg5": {"Vzz_1e21_V_per_m2": null}, "Mg6": {"Vzz_1e21_V_per_m2": 0.63, "asymmetry": 0.85, "isotope": "25Mg", "quadrupole_coupling_size_MHz": 3.03, "highest_NQR_line_MHz": 0.822}, "Mg7": {"Vzz_1e21_V_per_m2": 0.35, "asymmetry": 0.9, "isotope": "25Mg", "quadrupole_coupling_size_MHz": 1.69, "highest_NQR_line_MHz": 0.455}, "Mn": {"Vzz_1e21_V_per_m2": 1.6, "asymmetry": 0.0, "Vzz_axis": "along b (towards a neighbouring Sn)", "isotope": "55Mn", "quadrupole_coupling_size_MHz": 12.7, "highest_NQR_line_MHz": 3.82}, "Sn": {"Vzz_1e21_V_per_m2": 2.76, "asymmetry": 0.45}}}, "ground_state": {"method": "r²SCAN", "program": "dft", "energy_above_hull_meV_per_atom": 48, "magnetic_order": "antiferromagnetic", "kind_of_order_is_decided_in_this_method": false}, "notes_on_the_results": {"notes": ["In 10²¹ V/m², Vzz comes out as +0.16 (asymmetry 0.70) at Mg1, +0.05 (asymmetry 0.75) at Mg2 and −0.12 (asymmetry 0.47) at Mg5. That isn't given as a value, since it changes much with the k-points.", "At Mn, a coarser mesh of k-points changes the gradient by 14%.", "By Löwdin's projections, Mn's d orbitals hold 5.59 electrons, and dxy + dx²−y² − (dxz + dyz)/2 − dz² is +0.06, with z along the axis of Vzz. These counts move charge from anions to cations, so they compare only between sites with like neighbours, and to about 0.03 electron. A positive imbalance makes Vzz more positive, but uneven p orbitals, which aren't counted, often outweigh it.", "At Mg3, Mg4, Mg6, Mg7 and Sn, a coarser mesh of k-points may change the gradient by up to a quarter, or by 0.04 × 10²¹ V/m² where it is small.", "Where the asymmetry is near 1, Vzz's sign and axis say little.", "The remaining notes are on the crystal's structure and ground state.", "The magnetic order is undecided, since the lowest states are too close to rank with confidence."]}, "run_times": {"this_property": ["r²SCAN single point with electric field gradients, 2 runs (32 atoms, spin-polarised): 62 s (160 k-points) and 1.9 min (96 k-points) on 16 vCPUs.", "r²SCAN single point (32 atoms, 324 k-points, spin-polarised): 4.0 min on 16 vCPUs (Intel Xeon).", "Together these used 1.8 vCPU-hours."]}}